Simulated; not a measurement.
{"title": "Ga(CH₃)₃(g) → Ga(CH₃)₂* + CH₃*, at two top atoms that face each other across a trough (bare Al and bare N) on AlN(10-10)", "sort": "dissociative adsorption", "process": "epitaxy on AlN from the vapour, or its doping, pretreatment or contamination", "equation": "Ga(CH₃)₃(g) → Ga(CH₃)₂* + CH₃*", "surface": "AlN(10-10): the unreconstructed m-plane. It is clean. The site is two top atoms that face each other across a trough (Al and N), which are bare. In the equation, * marks a group on the surface.", "molecules": ["trimethylgallium"], "series": [{"series": "dissociative adsorption, as the crystal changes (reaction: Ga(CH₃)₃(g) → Ga(CH₃)₂* + CH₃*; face: (10-10); cover of the other sites: none; site: two top atoms that face each other across a trough)", "what_changes": "the crystal", "here": "AlN, at two top atoms that face each other across a trough (bare Al and bare N)"}, {"series": "dissociative adsorption, as the site changes (reaction: Ga(CH₃)₃(g) → Ga(CH₃)₂* + CH₃*; crystal: AlN; face: (10-10); cover of the other sites: none)", "what_changes": "the site", "here": "at two top atoms that face each other across a trough (bare Al and bare N)"}, {"series": "dissociative adsorption, as the reaction changes (crystal: AlN; face: (10-10); cover of the other sites: none; at two top atoms that face each other across a trough (bare Al and bare N))", "what_changes": "the reaction", "here": "Ga(CH₃)₃(g) → Ga(CH₃)₂* + CH₃*"}], "method": {"slab": "The slab has 6 atomic layers, and was built at the bulk's r²SCAN+rVV10 lattice constants. Its lowest two layers are held, as is the underside's ending of H. The top's reconstruction and cover were chosen, and weren't tested against others. For this record DFT relaxed all but the 48 held atoms of the slab's 112 (Al₄₈N₄₈H₁₆), in a periodic cell of 12.42 by 9.95 Å at 90° (1.23 nm²) that is 25 Å high.", "dft": "Plane-wave PAW DFT in our DFT code, with a cutoff of 510 eV (around which the plane waves fade out), a 2×2 mesh of k-points shifted from Γ by 0.5 and 0.5 of a step, Gaussian smearing of 0.02 eV and a dipole correction. Each gas is one molecule in a box, at the same cutoff. Structures were converged on r²SCAN+rVV10's own forces, to 0.03 eV/Å unless a doubt says otherwise, by our optimiser, in which a learned potential only chooses the next point. Each energy is then a single point with a search for lower electronic states, magnetic ones included. The values in HSE06-D3(BJ), rev-vdW-DF2, RPBE and ωB97M-V are such single points on r²SCAN+rVV10's structures, and not those methods' own minima or saddles. RPBE has no dispersion term, so can put a state that dispersion binds, as it does a large adsorbed molecule, far too high.", "search": "Paths were searched with the potential PET-MAD (PET-MAD-S 1.6, learned from r²SCAN without spin), with D3(BJ) added. From 2 choices of reacting atoms it relaxed 109 poses with the bonds half made, tried to climb from 16 of them to saddles, and drove the bonds from 10 other starts, and found 6 paths, repeats included. The choices were of these sorts: Ga(CH₃)₂ goes to the Al atom and CH₃ to the N atom; Ga(CH₃)₂ goes to the N atom and CH₃ to the Al atom. 2 of the lowest paths were then tried in DFT. The record gives one that runs downhill from the gas if there is one, and otherwise the lowest, preferring those without side reactions. Each saddle has a negative curvature in DFT, and was followed down on both sides. A lower path, or another reaction altogether, may exist. Any barrier between the gas and the path's start wasn't searched for in DFT.", "zero_point_terms": "They are harmonic, from the vibrations of 15 atoms at and around the reacting bonds, with all the others held. Each is for r²SCAN+rVV10's own states, and needn't suit a method whose value is between others. None is given for a value whose free molecule isn't wholly among those atoms. ", "warnings": "The optimiser's points go through the program's interface for dynamics, which can warn of a trajectory's energy whenever the search jumps to an unrelated structure. A real change of electronic state at a given structure shows against its single point, and is then listed as a doubt."}, "known_errors": ["This sort of step missed our check against measurements. Against 3 measured activation energies of hydrides' and HCl's sticking on Si(001) and Ge(001), with zero-point terms added and the lowest of our mechanisms for each, r²SCAN+rVV10 was off by 0.33 eV on average (98% of their mean size), and too low in each. On the same structures the error was 0.26 eV (77%) in HSE06-D3(BJ), 0.21 eV (62%) in rev-vdW-DF2, 0.19 eV (57%) in RPBE. An apparent activation energy of sticking is only a rough measure of the saddle's energy from the gas.", "In 94 random steps of this kind, a second search with two to four times the tries found a path more than 0.1 eV lower, or one with no barrier, in 6, where barriers averaged 1.0 eV. Six slower ones hadn't ended, and neither search can find a mechanism that wasn't among its routes.", "On our structures, mostly of non-metals, VASP's single points repeated 133 of r²SCAN+rVV10's barriers to 0.008 eV on average (1% of their mean size), and 159 reaction energies to 0.012 eV (1%). A finer k-mesh moved such values by under 0.01 eV on average (under 1%), and by 0.17 eV at most.", "Energies are electronic ones, extrapolated to no smearing, with no zero-point, thermal or entropy terms and no spin–orbit coupling. They hold for this slab and coverage, and the slab's size wasn't varied for this case."], "doubts": ["Some of these results are doubtful; see the notes after them."], "reacting_bonds": {"site_and_mechanism": "Ga(CH₃)₂ goes to the N atom and CH₃ to the Al atom", "bonds_to_form": ["Ga113–N14", "C114–Al2"], "bonds_to_break": ["Ga113–C114"]}, "outcome": "One saddle was found on the path.", "values": [{"quantity": "barrier, for a later part of the step", "definition": "The energy of the saddle less that of the path's start.", "eV": {"r²SCAN+rVV10": 0.06, "HSE06-D3(BJ)": 0.06, "rev-vdW-DF2": 0.05, "RPBE": 0.06, "ωB97M-V": 0.03}, "agreement": "The slab's 4 methods with dispersion span 0.03 eV.", "zero_point_term_to_add_eV": {"r²SCAN+rVV10": -0.02}}, {"quantity": "saddle's energy from the gas, for a later part of the step", "definition": "The energy of the saddle less that of the reactants apart. It's negative where the saddle lies below the gas's level.", "eV": {"r²SCAN+rVV10": -2.04, "HSE06-D3(BJ)": -2.23, "rev-vdW-DF2": -1.78, "RPBE": -0.7, "ωB97M-V": -2.1}, "agreement": "The slab's 4 methods with dispersion agree on the sign, and span 0.45 eV, or 22% of r²SCAN+rVV10's value. RPBE, without dispersion, has the same sign as r²SCAN+rVV10."}, {"quantity": "reverse barrier, for a part of the step", "definition": "The energy of the saddle less that of the path's end.", "eV": {"r²SCAN+rVV10": 0.5, "HSE06-D3(BJ)": 0.55, "rev-vdW-DF2": 0.44, "RPBE": 0.45, "ωB97M-V": 0.46}, "agreement": "The slab's 4 methods with dispersion span 0.11 eV, or 22% of r²SCAN+rVV10's value.", "zero_point_term_to_add_eV": {"r²SCAN+rVV10": -0.01}}, {"quantity": "reaction energy", "definition": "The energy of the path's end less that of the reactants apart. It's negative where the step releases energy. The product is the minimum in which this path ends, and may not be the lowest.", "eV": {"r²SCAN+rVV10": -2.55, "HSE06-D3(BJ)": -2.77, "rev-vdW-DF2": -2.22, "RPBE": -1.16, "ωB97M-V": -2.55}, "agreement": "The slab's 4 methods with dispersion agree on the sign, and span 0.55 eV, or 22% of r²SCAN+rVV10's value. RPBE, without dispersion, has the same sign as r²SCAN+rVV10."}], "notes": ["Where two minima follow each other on the path, the saddle between them wasn't located. They can differ in conformation or in bonding.", "In the potential, 5 of the 6 paths that were found reached the product with no saddle.", "No rate is given, since the barrier or the vibrations that were calculated don't support one."], "states": {"about": "All of these are r²SCAN+rVV10's, unless a key names another method. An atom's number is its place in the cell, and a bonded neighbour is any atom within about 1.3 times the sum of the covalent radii, which at a saddle can be a mere contact. Energies count from the surface before the step, with any arriving gas far away. An imaginary wavenumber is from DFT's curvature along a direction that the optimiser's model gave, so its size is a lower limit. Stiff vibrations are the harmonic ones above 1300 cm⁻¹, of the atoms around the reacting bonds alone. A slab's gap and edges are those of the whole thin slab at its k-points, surface states and underside included, so they aren't the material's own. Those points omit Γ, so they can overstate even the slab's gap, and serve only to compare states. Where a molecule has no bound empty level, its LUMO is a state of its box. The dipole is the whole cell's, and is positive where its positive end is on top.", "in_order": [{"state": "the surface before the step", "is": "a minimum", "bonded_neighbours_Å": {"Al2": "N6 1.76, N22 1.84, N23 1.84", "N14": "Al10 1.76, Al19 1.83, Al18 1.83"}, "bader_charges_e": {"Al2": 2.43, "N14": -2.42}, "gap_eV": {"r²SCAN+rVV10": 3.45, "HSE06-D3(BJ)": 4.18}, "band_edges_from_the_vacuum_eV": {"r²SCAN+rVV10": {"highest_filled": -5.82, "lowest_empty": -2.37}, "HSE06-D3(BJ)": {"highest_filled": -6.3, "lowest_empty": -2.12}}, "dipole_e_Å": 0.98}, {"state": "the arriving gas", "is": "a molecule of GaC₃H₉", "lengths_Å": {"Ga113–C114": 1.96}, "stiff_vibrations_per_cm": [1447, 1454, 3019, 3089, 3118], "bonded_neighbours_Å": {"Ga113": "C118 1.96, C114 1.96, C122 1.96", "C114": "H116 1.09, H117 1.09, H115 1.09, Ga113 1.96"}, "bader_charges_e": {"Ga113": 1.31, "C114": -0.41}, "homo_lumo_gap_eV": {"r²SCAN+rVV10": 5.45, "HSE06-D3(BJ)": 6.18}}, {"state": "the path's start", "is": "a minimum", "energy_eV": -2.1, "lengths_Å": {"Ga113–N14": 1.97, "C114–Al2": 2.05, "Ga113–C114": 2.41}, "stiff_vibrations_per_cm": [1429, 1462, 2941, 2985, 3087], "bonded_neighbours_Å": {"Al2": "N6 1.82, N23 1.92, N22 1.93, C114 2.05", "N14": "Al10 1.83, Al18 1.90, Al19 1.92, Ga113 1.97", "Ga113": "C122 1.96, C118 1.97, C114 2.41, N14 1.97", "C114": "H115 1.09, H116 1.10, H117 1.10, Al2 2.05, Ga113 2.41"}, "bader_charges_e": {"Al2": 2.48, "N14": -2.3, "Ga113": 1.41, "C114": -0.76, "sum over the atoms from the gas": -0.21}, "gap_eV": {"r²SCAN+rVV10": 2.87, "HSE06-D3(BJ)": 3.63}, "dipole_e_Å": 1.01}, {"state": "the saddle", "is": "a saddle", "energy_eV": -2.04, "lengths_Å": {"Ga113–N14": 1.92, "C114–Al2": 2.01, "Ga113–C114": 2.78}, "angles_deg": {"C114–Ga113–N14": 91, "Ga113–C114–Al2": 98}, "imaginary_wavenumber_per_cm": 56, "stiff_vibrations_per_cm": [1419, 1472, 2841, 2962, 3101], "bonded_neighbours_Å": {"Al2": "N6 1.82, N23 1.93, N22 1.96, C114 2.01", "N14": "Al10 1.84, Al18 1.89, Al19 1.92, Ga113 1.92", "Ga113": "N14 1.92, C122 1.94, C118 2.00", "C114": "H115 1.09, H117 1.10, H116 1.11, Al2 2.01"}, "bader_charges_e": {"Al2": 2.47, "N14": -2.28, "Ga113": 1.41, "C114": -0.67, "sum over the atoms from the gas": -0.24}, "gap_eV": {"r²SCAN+rVV10": 2.89, "HSE06-D3(BJ)": 3.64}, "dipole_e_Å": 1.18}, {"state": "intermediate 1", "is": "a minimum", "energy_eV": -2.54, "lengths_Å": {"Ga113–N14": 1.97, "C114–Al2": 1.98, "Ga113–C114": 3.41}, "stiff_vibrations_per_cm": [1444, 1454, 2964, 3044, 3086], "bonded_neighbours_Å": {"Al2": "N6 1.82, N23 1.94, N22 1.99, C114 1.98", "N14": "Al18 1.86, Al10 1.87, Al19 1.90, Ga113 1.97", "Ga113": "C122 1.94, C118 2.17, N14 1.97, N13 2.16", "C114": "H115 1.09, H116 1.09, H117 1.10, Al2 1.98"}, "bader_charges_e": {"Al2": 2.47, "N14": -2.28, "Ga113": 1.45, "C114": -0.7, "sum over the atoms from the gas": -0.36}, "gap_eV": {"r²SCAN+rVV10": 2.77, "HSE06-D3(BJ)": 3.52}, "dipole_e_Å": 1.09, "other_bonds_since_the_reactants": "Al10–C118 and N13–Ga113 formed"}, {"state": "the path's end", "is": "a minimum", "energy_eV": -2.55, "lengths_Å": {"Ga113–N14": 1.96, "C114–Al2": 1.98, "Ga113–C114": 3.39}, "stiff_vibrations_per_cm": [1446, 1454, 2966, 3044, 3084], "bonded_neighbours_Å": {"Al2": "N6 1.82, N23 1.94, N22 1.99, C114 1.98", "N14": "Al18 1.86, Al10 1.87, Al19 1.90, Ga113 1.96", "Ga113": "C122 1.94, C118 2.19, N14 1.96, N13 2.17", "C114": "H116 1.09, H115 1.09, H117 1.10, Al2 1.98"}, "bader_charges_e": {"Al2": 2.47, "N14": -2.28, "Ga113": 1.45, "C114": -0.7, "sum over the atoms from the gas": -0.37}, "gap_eV": {"r²SCAN+rVV10": 2.75, "HSE06-D3(BJ)": 3.51}, "dipole_e_Å": 1.1, "other_bonds_since_the_reactants": "Al10–C118 and N13–Ga113 formed"}]}, "structures": {"about": "Positions in Å of the reacting groups and the atoms that hold them, with the vacuum along +z. The slab is periodic in its plane, so two bonded atoms may be printed a cell apart. The minima and saddles are r²SCAN+rVV10's.", "the path's start": "Al2 4.70 2.57 13.84; N6 4.66 4.38 13.70; Al10 4.66 -2.46 13.51; N13 1.55 -0.65 13.70; N14 4.64 -0.65 13.79; Al18 3.07 -0.02 12.92; Al19 6.23 -0.02 12.93; N22 3.14 1.86 12.93; N23 6.19 1.86 12.88; Ga113 4.52 -0.15 15.69; C114 5.09 2.19 15.82; H115 4.29 2.62 16.42; H116 5.63 1.48 16.48; H117 5.85 2.98 15.74; C118 5.92 -1.16 16.66; H119 5.85 -1.02 17.74; H120 5.80 -2.23 16.46; H121 6.91 -0.87 16.31; C122 2.79 0.21 16.54; H123 2.19 0.93 15.99; H124 2.19 -0.70 16.62; H125 2.97 0.60 17.55", "the saddle": "Al2 4.71 2.58 13.87; N6 4.66 4.40 13.71; Al10 4.67 -2.51 13.54; N13 1.56 -0.65 13.72; N14 4.61 -0.68 13.76; Al18 3.07 -0.01 12.90; Al19 6.22 -0.01 12.94; N22 3.14 1.87 12.93; N23 6.19 1.86 12.87; Ga113 4.26 -0.57 15.64; C114 5.20 2.04 15.75; H115 4.48 2.25 16.54; H116 5.67 1.06 15.98; H117 6.04 2.73 15.92; C118 5.26 -2.16 16.33; H119 5.02 -2.39 17.37; H120 5.07 -3.11 15.79; H121 6.34 -1.97 16.25; C122 2.78 0.21 16.63; H123 2.36 1.08 16.13; H124 1.99 -0.54 16.70; H125 3.10 0.49 17.63", "the path's end": "Al2 4.68 2.59 13.88; N6 4.64 4.40 13.68; Al10 4.59 -2.54 13.68; N13 1.69 -0.71 13.83; N14 4.57 -0.67 13.75; Al18 3.12 0.01 12.79; Al19 6.19 -0.02 13.00; N22 3.12 1.87 12.89; N23 6.19 1.86 12.89; Ga113 3.32 -0.82 15.26; C114 4.97 2.10 15.78; H115 4.16 2.35 16.46; H116 5.31 1.08 16.01; H117 5.80 2.77 16.06; C118 3.84 -2.90 15.68; H119 4.38 -2.67 16.61; H120 2.88 -3.33 15.96; H121 4.35 -3.82 15.29; C122 2.79 -0.07 16.97; H123 2.30 0.89 16.84; H124 2.08 -0.77 17.42; H125 3.64 0.05 17.63"}, "notes_on_the_results": {"doubts": ["At the path's start Ga113–C114 parted already. No saddle was located for that, and one may lie higher.", "At the saddle none of the step's own bonds is clearly forming or breaking: each is either well beyond a bond's length or little changed by the unstable mode, in which H119 moves most. So it's either a very loose saddle or that of another motion on the way, such as a group's turning. Values that rest on it are this path's, and a better path may lie lower."]}, "run_times": ["relaxations with the learned potential PET-MAD and D3(BJ) (112 atoms): 51 s on 8 vCPUs (AMD EPYC).", "search for the step's paths with the learned potential PET-MAD and D3(BJ) (125 atoms): 4,216 s on 16 vCPUs (AMD EPYC).", "r²SCAN+rVV10 relaxation in our DFT code, with the learned potential PET-MAD choosing the steps, 2 runs (112 to 125 atoms): 81 to 165 s each on 16 vCPUs (AMD EPYC, Intel Xeon).", "r²SCAN+rVV10 single point in our DFT code, with a search for lower electronic states, 6 runs (112 to 125 atoms): 70 to 232 s each on 16 vCPUs (AMD EPYC, Intel Xeon).", "r²SCAN+rVV10 relaxation of a molecule in our DFT code, with the learned potential PET-MAD choosing the steps (13 atoms): 19 s on 8 vCPUs (AMD EPYC).", "r²SCAN+rVV10 single point of a molecule in our DFT code, with a search for lower electronic states (13 atoms): 30 s on 8 vCPUs (AMD EPYC).", "r²SCAN+rVV10 search for saddles and their ends in our DFT code, with the learned potential PET-MAD choosing the steps (125 atoms): 3,313 s on 16 vCPUs (Intel Xeon).", "rev-vdW-DF2 single point of a molecule in our DFT code, with a search for lower electronic states (13 atoms): 15 s on 8 vCPUs (AMD EPYC).", "RPBE single point of a molecule in our DFT code, with a search for lower electronic states (13 atoms): 14 s on 8 vCPUs (AMD EPYC).", "HSE06-D3(BJ) single point of a molecule in our DFT code, with a search for lower electronic states (13 atoms): 25 s on 8 vCPUs (AMD EPYC).", "ωB97M-V single point of a molecule in our DFT code, with a search for lower electronic states (13 atoms): 55 s on 8 vCPUs (AMD EPYC).", "rev-vdW-DF2 single point in our DFT code, with a search for lower electronic states (112 atoms): 79 s on 16 vCPUs (AMD EPYC).", "RPBE single point in our DFT code, with a search for lower electronic states (112 atoms): 56 s on 16 vCPUs (AMD EPYC).", "HSE06-D3(BJ) single point in our DFT code, with a search for lower electronic states (112 atoms): 18 s on one H200.", "ωB97M-V single point in our DFT code, with a search for lower electronic states (112 atoms): 44 s on one H200.", "rev-vdW-DF2 single points on 4 structures in our DFT code, with a search for lower electronic states (125 atoms): 228 s on 16 vCPUs (AMD EPYC).", "RPBE single points on 4 structures in our DFT code, with a search for lower electronic states (125 atoms): 201 s on 16 vCPUs (AMD EPYC).", "HSE06-D3(BJ) single points on 4 structures in our DFT code, with a search for lower electronic states (125 atoms): 90 s on one H100.", "ωB97M-V single points on 4 structures in our DFT code, with a search for lower electronic states (125 atoms): 181 s on one H100.", "r²SCAN+rVV10 force constants by finite differences in our DFT code, 5 runs (112 to 125 atoms): 981 to 1,865 s each on 16 vCPUs (Intel Xeon).", "r²SCAN+rVV10 force constants by finite differences in our DFT code (13 atoms): 222 s on 8 vCPUs (AMD EPYC)."]}